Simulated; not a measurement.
{"formula": "BaMn(SeO4)2", "space_group": "R-3", "property": "refractive index and optical absorption", "method": {"name": "r²SCAN+U by independent particles, moved to HSE06's gap, without excitons, local fields, phonons or spin–orbit coupling", "program": "dft", "known_error": "We have no test on magnets, and in our tests on 54 other crystals with direct gaps over 1.2 eV, it missed the refractive index measured below the gap by 3% on average."}, "notes": ["In a magnet one shift for all transitions is crude, and those within an ion's own shell, which colour many such crystals, are missing.", "The onsets share the error of HSE06's gap. In our tests on eight chalcogenides of divalent manganese, HSE06 missed the measured gap by 0.3 eV on average, and was about 1 eV too narrow in the one oxide.", "The remaining notes are on the crystal's structure and ground state.", "In our tests on oxides of divalent Mn or Ni, the gap in r²SCAN with a U was mostly too narrow, by up to 1.8 eV.", "r²SCAN+U can choose the wrong magnetic order, or give one to a crystal that really has none."], "caution": "The crystal's structure or ground state is in some doubt; see the notes after the results.", "values": {"refractive_index_at_long_wavelengths": 1.79, "electronic_permittivity": 3.19, "refractive_index_at_589_nm": 1.81, "refractive_index_at_589_nm_by_polarisation": {"across c": 1.83, "along c": 1.78}, "birefringence_at_long_wavelengths": 0.04, "birefringence_at_589_nm": 0.043, "abbe_number": 45, "onset_of_direct_absorption_at_1_per_μm_eV": 4.89, "onset_above_band_gap_eV": 0.91, "onset_of_direct_absorption_at_10_per_μm_eV": 5.52, "direct_absorption_at_589_nm_per_μm": 0, "efficiency_of_an_ideal_solar_cell_0.5_μm_thick_by_direct_absorption_percent": 0.0}, "structure": {"cell": {"a": 5.106, "c": 22.674}, "sites": [["Ba", "3a", 0, 0, 0], ["Mn", "3b", 0, 0, 0.5], ["Se", "6c", 0, 0, 0.2447], ["O", "6c", 0, 0, 0.3176], ["O", "18f", 0.0025, 0.3107, 0.2239]], "relaxed_in": "r²SCAN+U (U = 1.7 eV on Mn)", "starting_structure": "a calculated one from the Alexandria database"}, "ground_state": {"method": "r²SCAN+U", "program": "dft", "energy_above_hull_meV_per_atom": 52, "magnetic_order": "ferromagnetic", "kind_of_order_is_decided_in_this_method": false}, "notes_on_the_results": {"notes": ["Every transition is moved up by 1.11 eV, which makes the least direct gap 4.17 eV, as in HSE06. The band gap in HSE06 is 3.98 eV, and without phonons nothing is absorbed between the two.", "The transition across r²SCAN+U's least direct gap, at Γ, is forbidden or nearly so: its Kane energy 2|p|²/m is under 0.01 eV. The first transition at that point whose mean Kane energy is 1 eV or more lies 1.43 eV higher.", "Direct absorption that is under 1 per μm, but can still matter in a thick piece, begins at the least direct gap of 4.17 eV.", "The polarisations' onsets lie close together: their spread, from where one reaches 1 per μm to where all do, is 0.06 eV.", "Up to 11 eV, the mean ε₂, smoothed, has peaks of 0.83 at 5.7 eV, 4.3 at 8.5 eV and 3.4 at 9.6 eV.", "The remaining notes are on the crystal's structure and ground state.", "The magnetic order is undecided, since the lowest states are too close to rank with confidence.", "The gap depends on the order: in r²SCAN+U and on the same k-points, another state, with opposed spins and no net moment, has a gap that is 0.12 eV wider."]}, "run_times": {"this_property": ["HSE06 single point with band energies (12 atoms, 49 k-points, bands at 4 k-points, spin-polarised): 29 s on 16 vCPUs (AMD EPYC).", "r²SCAN+U single point with independent-particle optics, 2 runs (12 atoms, 256 k-points, spin-polarised): 32 s (1 k-point for the optics, 30 empty bands) and 3.5 min (47 empty bands) on 16 vCPUs.", "Together these used 71 vCPU-minutes."]}}